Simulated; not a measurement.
{"formula": "Fe3Ni6Ir", "space_group": "P2_1/m", "property": "electric field gradients and quadrupole couplings", "method": {"name": "r²SCAN", "program": "our DFT code", "known_error": "These runs use our DFT code's usual PAW data, as the ground state did."}, "notes": ["The gradients are for atoms at rest. Vzz is the tensor's principal value of largest size. A coupling is the size of eQVzz/h, for the isotope's tabulated quadrupole moment Q (Stone, IAEA, INDC(NDS)-0833, 2021). A site's number counts its element's sites in the structure's order.", "Spin–orbit coupling is left out, which can move the gradients at and beside Ir. In our tests it moved some heavy elements' by next to nothing, and Bi's in Bi₂Se₃ by over half.", "The gradients are those of the magnetic state, whose order, uneven filling of the orbitals or slight distortion can give a site a gradient or an asymmetry that the structure's symmetry forbids. Where it makes a site's atoms differ, the largest is given. An NQR line leaves out the hyperfine field of that order, which would split it.", "The remaining notes are on the crystal's structure and ground state.", "r²SCAN puts the magnetic metals Cr, Fe and Co too low in energy beside many of their compounds, so one that has been made can seem unstable, most of all where that element is among its competing phases.", "r²SCAN can give a metal moments that are too large, or that the real one lacks, and can choose the wrong order."], "caution": "Some of these results are doubtful; see the notes after them.", "values": {"sites": {"Fe1": {"Vzz_1e21_V_per_m2": 1.28, "asymmetry": 0.02}, "Fe2": {"Vzz_1e21_V_per_m2": -0.68, "asymmetry": 0.05}, "Fe3": {"Vzz_1e21_V_per_m2": 2.0, "asymmetry": 0.24}, "Ni1": {"Vzz_1e21_V_per_m2": 0.97, "asymmetry": 0.16, "isotope": "61Ni", "quadrupole_coupling_size_MHz": 3.8, "highest_NQR_line_MHz": 1.91}, "Ni2": {"Vzz_1e21_V_per_m2": 1.58, "asymmetry": 0.97, "isotope": "61Ni", "quadrupole_coupling_size_MHz": 6.2, "highest_NQR_line_MHz": 3.56}, "Ni3": {"Vzz_1e21_V_per_m2": -1.29, "asymmetry": 0.26, "isotope": "61Ni", "quadrupole_coupling_size_MHz": 5.05, "highest_NQR_line_MHz": 2.56}, "Ni4": {"Vzz_1e21_V_per_m2": -1.02, "asymmetry": 0.4, "isotope": "61Ni", "quadrupole_coupling_size_MHz": 4.0, "highest_NQR_line_MHz": 2.05}, "Ni5": {"Vzz_1e21_V_per_m2": 1.14, "asymmetry": 0.99, "isotope": "61Ni", "quadrupole_coupling_size_MHz": 4.46, "highest_NQR_line_MHz": 2.57}, "Ni6": {"Vzz_1e21_V_per_m2": 3.58, "asymmetry": 0.02, "isotope": "61Ni", "quadrupole_coupling_size_MHz": 14.0, "highest_NQR_line_MHz": 7.01}, "Ir": {"Vzz_1e21_V_per_m2": -5.0, "asymmetry": 0.52, "Vzz_axis": "along b", "isotope": "191Ir", "quadrupole_coupling_size_MHz": 98.6, "highest_NQR_line_MHz": 51.5}}}, "structure": {"cell": {"a": 6.714, "b": 4.113, "c": 8.756, "beta": 109.21}, "sites": [["Fe", "2e", 0.0927, 0.25, 0.2269], ["Fe", "2e", 0.2985, 0.25, 0.0306], ["Fe", "2e", 0.6926, 0.25, 0.6346], ["Ni", "2e", 0.1078, 0.25, 0.741], ["Ni", "2e", 0.3079, 0.25, 0.5366], ["Ni", "2e", 0.4945, 0.25, 0.3273], ["Ni", "2e", 0.5, 0.25, 0.8326], ["Ni", "2e", 0.6921, 0.25, 0.1308], ["Ni", "2e", 0.8953, 0.25, 0.9335], ["Ir", "2e", 0.8944, 0.25, 0.4301]], "relaxed_in": "r²SCAN", "starting_structure": "a calculated one from the Alexandria database"}, "ground_state": {"method": "r²SCAN", "program": "our DFT code", "energy_above_hull_meV_per_atom": 73, "magnetic_order": "ferromagnetic"}, "notes_on_the_results": {"notes": ["At Ir, a coarser mesh of k-points changes the gradient by 6%.", "By Löwdin's projections in our DFT code, Ir's d orbitals hold 8.08 electrons, and dxy + dx²−y² − (dxz + dyz)/2 − dz² is +0.09, with z along the axis of Vzz. These counts move charge from anions to cations, so they compare only between sites with like neighbours, and to about 0.03 electron. A positive imbalance makes Vzz more positive, but uneven p orbitals, which aren't counted, often outweigh it.", "The gradient at Ir is less sure than the known error says.", "The gradient at Ni1, Ni2, Ni3, Ni4, Ni5 and Ni6 is less sure than the known error says. In our repeats of gradients over 0.3 × 10²¹ V/m² that passed our other checks, our DFT code's and VASP's sizes differed by over a quarter at 17 of 48 sites of Ni, against 4% of the sites of most other elements.", "At Fe1, Fe2, Fe3, Ni1, Ni2, Ni3, Ni4, Ni5 and Ni6, a coarser mesh of k-points may change the gradient by up to a quarter, or by 0.04 × 10²¹ V/m² where it is small.", "Where the asymmetry is near 1, Vzz's sign and axis say little."]}, "run_times": {"this_property": ["Our DFT code, r²SCAN single point with electric field gradients (20 atoms, 880 k-points, spin-polarised): 6.0 min on 16 vCPUs (Intel Xeon).", "Our DFT code, r²SCAN single point with electric field gradients on a coarser k-mesh as a check (20 atoms, 384 k-points, spin-polarised): 4.5 min on 16 vCPUs (Intel Xeon).", "Our DFT code, r²SCAN single point (20 atoms, 384 k-points, spin-polarised): 4.9 min on 16 vCPUs (Intel Xeon).", "Together these used 4.1 vCPU-hours."]}}